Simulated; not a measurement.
{"property": "core-level binding energies and their shifts (XPS)", "surface": "AlN(10-10), with one NH₂ on each top Al and one H on each top N", "species": "WF6 (tungsten hexafluoride), after a reaction on the surface. It is split into F5H2NW (with NH2 from the slab, bonded to the surface's N) and F (bonded to the surface's Al). Within the adsorbate 1 W–F bond opened. Within the slab 1 Al–N bond opened.", "structure_from": "r²SCAN+rVV10 in our DFT code relaxed it, after a search with a learned potential. That search was for the whole adsorbate and met this product on the way, so other products may lie lower, and the barrier to it wasn't calculated. In that functional it lies at -1.95 eV from the clean slab and the free adsorbate.", "series": ["Core levels of the products of the adsorption of WF6 on AlN(10-10), changing how the surface is ended"], "slab": "The slab was cut from the bulk crystal, with 4 bilayers and the same ending on its back. That and the lowest 2 bilayers are held. The best arrangements from annealing with the learned potential PET-MAD-S were at most 0.01 eV lower in DFT. Here its cell has 48 Al, 60 N, 36 H, W and 6 F in all, on 0.93 nm², which makes 1.08 of the added species per nm².", "definition": "A binding energy is the energy that takes one electron out of that atom's core shell, with the other electrons relaxed and the nuclei held, as in the main line of an X-ray photoelectron spectrum (XPS). It counts from the clean face's vacuum level, with the substrate's own lines held where they are on the clean face, as spectra are aligned in practice. A measured spectrum counts from the sample's Fermi level, and so lies several eV lower, so it's the distances between the lines here, the substrate's included, that compare with one. A shift is this line less the other, so that a positive one is a higher binding energy. Its initial-state part is the change in the depth of the shell's Kohn–Sham level without a hole, and its final-state part is the rest, which is negative where the hole is better screened. Satellites, multiplets and vibrations are left out.", "method": "Plane-wave PAW DFT in VASP 6.6.1, in r²SCAN, HSE06 and PBEsol, all on that one structure, with a cutoff of 450 eV, real-space projectors, Gaussian smearing of 0.05 eV, the Γ point, and the Coulomb kernel cut off across the vacuum. The PAW files are Al_GW, N_GW, H, W_sv_GW and F. Each energy is the difference of two self-consistent total energies, with and without the hole (ΔSCF). The hole is spherical and has no spin, and the rest of the core is frozen. The runs have no spin. The electron leaves the slab. Our own classical correction turns the thin slab, with a hole in every cell, into a thick solid with one hole. It treats the hole as a charge in a layered dielectric (after Komsa and Pasquarello, Phys. Rev. Lett. 110, 095505, 2013), whose permittivity is the slab's own answer to a field in r²SCAN. With a hole the bands' fillings are held, with few or no empty bands, so VASP's warnings of too few bands and of their order are expected. The energy is minimised until a step gains under 3 meV, or for at most 16 steps (twice, if those still gain over 30), in PBEsol from the ground state's orbitals, and then in each other functional from the last one's. That aims at the state which grows out of the ground state, though where the hole pulls an empty level down, electrons can drift into it. Charges are Bader's, from critic2, and count the hole's own. They're only a rough guide to a shift, since a hole makes its atom's basin swell, and the border between two atoms of one element moves easily. So a species' gain of Bader electrons overstates what the hole draws from the slab, most of all where its atom is bonded to the surface. A bond here is a distance within about 0.4 Å of the sum of two covalent radii.", "scale": "The calculation gives only differences, so each functional is made to match one measured line of each element, which no shift depends on: W 4f7/2 at 31.4 eV from the Fermi level in tungsten (as given by the X-Ray Data Booklet), with HSE06 made to match r²SCAN on a smaller cell of it; F 1s at 694.31 eV in HF gas (as given by Beach, 1985); Al 2p3/2 at 72.7 eV from the Fermi level in aluminium (as given by Preobrajenski et al., 2021), with HSE06 made to match r²SCAN on AlCl3 gas instead; N 1s at 405.52 eV in NH3 gas (as given by Jana and Herbert, 2023). ", "known_errors": "Our lab check was on OH, water and small molecules on oxides, half of them on TiO₂. r²SCAN missed 14 measured shifts between two lines of one element in one sample by 0.30 eV on average, or 11% of their mean size (HSE06 by 0.31 eV and PBEsol by 0.29 eV), and by 1.1 at most, and had the right sign in 14 of the 14 of 0.2 eV or more. It missed 4 distances between lines of unlike elements by 0.34 eV on average, or 0.16% (HSE06 by 0.26 eV and PBEsol by 0.53 eV), and by 0.5 at most. That met our own marks. It had no case like this one, with such a species on this sort of substrate, so these values' errors may be larger. A transition metal's own line in a compound is less sure: r²SCAN missed 6 measured shifts of Ti, Cr, Fe and Co between gases by 0.45 eV on average, or 18% (HSE06 by 0.30 eV). The scale of W and Al is set in a metallic crystal, and carries over to other materials less well. On such scales r²SCAN's binding energies of gases were off from measurements by -0.1 to +0.1 eV for Sn, -1.2 to -0.3 eV for Ti, -1.1 to -0.3 eV for Cr, +0.3 to +0.4 eV for Fe and +0.2 to +0.9 eV for Co (at most 0.3%), and no other element was tested. A distance between such a line and another element's has that error too, and shifts between like compounds should be surer. On the molecules by which we chose the PAW files, r²SCAN's shifts differed on average from those of all-electron PySCF, whose whole core relaxes, by 0.07 eV for W (1%; 4 molecules; 0.03 eV in the final-state part alone), 0.03 eV for F (3%; 8 molecules; 0.01 eV in the final-state part alone), 0.15 eV for Al (6%; 6 molecules; 0.09 eV in the final-state part alone) and 0.04 eV for N (1%; 8 molecules; 0.02 eV in the final-state part alone). In tests on a few insulators and semiconductors, a line moved by 0.03 eV on average and 0.16 at most with the holes twice as far apart, at the same coverage (21 holes, in PBEsol); by 0.03 eV on average and 0.10 at most with a thicker slab (9 holes, in PBEsol); by 0.01 eV on average and 0.08 at most with a finer k-mesh (15 holes, in PBEsol); by 0.03 eV on average and 0.13 at most with a cutoff of 600 eV and exact projectors (9 holes, in r²SCAN). Between our thin slabs of one compound, the distance of the substrate's own lines from each other varies by up to about 0.4 eV (0.7 in SrTiO₃). No shift of a surface species from a free molecule was checked against measurements, and such a one also has the error of the face's vacuum level. The lines are for this coverage, and include the field of the species in the other cells. In three PBEsol tests outside metals, a quarter of the coverage moved a line by 0.14 to 0.37 eV, or 14 to 27% of the species' change to the vacuum level. A line also depends on its structure: bonds 0.02 Å shorter moved one molecule's Hf 4f by 0.22 eV.", "substrate": {"about": "Its own lines are of a hole on one atom near the clean slab's middle, which is only 6 Å under its outermost atoms, moved by their initial-state shifts to the mean of that element's atoms there.", "binding_energy_eV": {"Al 2p3/2": {"r²SCAN": 77.44, "HSE06": 77.36, "PBEsol": 77.21}, "N 1s": {"r²SCAN": 400.87, "HSE06": 400.94, "PBEsol": 400.94}}, "electronic_permittivity_in_the_slab's_middle_in_r²SCAN": 4.1, "change_of_the_vacuum_level_from_the_clean_face's_in_r²SCAN_eV": 1.0}, "lines": [{"line": "W 4f7/2", "atom": "W1", "which_is": "W in F5W, bonded to 5 F, and to 2 N of the surface", "atoms_like_it_with_itself": 1, "bond_lengths_ang": {"F": [1.87, 1.88, 1.89, 1.89, 1.97], "surface N": [1.95, 2.26]}, "height_over_the_clean_face's_outermost_heavy_atom_ang": 1.8, "rerun": "So r²SCAN and HSE06 were run again from r²SCAN's own ground state, which stops sooner, with less of that transfer, and those are the values here. Where a transfer is real, the first value may be the better one. PBEsol's correction for the images takes the new dipole too. At first r²SCAN gave 40.22 eV.", "doubt": "Its energy was slow to settle, probably as electrons drifted into a level that the hole pulls down. So every functional's value may include some or all of that transfer, and a measured line may be split, or lie higher. The functionals differ by over 1 eV, which is far more than usual.", "binding_energy_eV": {"r²SCAN": 41.02, "HSE06": 41.42, "PBEsol": 40.25}, "shifts": [{"from": "free WF6's W bonded to 6 F", "eV": {"r²SCAN": -4.85, "HSE06": -5.03, "PBEsol": -4.93}, "initial-state_part_in_r²SCAN_eV": -2.82, "final-state_part_in_r²SCAN_eV": -2.03}], "in_r²SCAN": {"bader_charge_without_and_with_the_hole_e": [3.19, 2.96], "species'_gain_of_bader_electrons_with_the_hole": 0.76, "correction_for_the_hole's_images_already_included_eV": 4.17}}, {"line": "F 1s", "atom": "F2", "which_is": "F, bonded to Al of the surface", "atoms_like_it_with_itself": 1, "bond_lengths_ang": {"surface Al": [1.68]}, "hydrogen_bonds": ["accepted from N, 2.12 Å from the H"], "height_over_the_clean_face's_outermost_heavy_atom_ang": -0.2, "binding_energy_eV": {"r²SCAN": 689.06, "HSE06": 688.95, "PBEsol": 688.96}, "shifts": [{"from": "free WF6's F bonded to W", "eV": {"r²SCAN": -4.34, "HSE06": -4.51, "PBEsol": -4.38}, "initial-state_part_in_r²SCAN_eV": -3.71, "final-state_part_in_r²SCAN_eV": -0.63}], "in_r²SCAN": {"bader_charge_without_and_with_the_hole_e": [-0.86, -0.02], "species'_gain_of_bader_electrons_with_the_hole": 0.17, "correction_for_the_hole's_images_already_included_eV": 3.87}}, {"line": "F 1s", "atom": "F3", "which_is": "F in F5W, bonded to W", "atoms_like_it_with_itself": 4, "bond_lengths_ang": {"W": [1.97]}, "hydrogen_bonds": ["accepted from N, 1.97 Å from the H", "accepted from N, 2.16 Å from the H"], "height_over_the_clean_face's_outermost_heavy_atom_ang": 0.7, "binding_energy_eV": {"r²SCAN": 689.23, "HSE06": 689.21, "PBEsol": 689.17}, "shifts": [{"from": "free WF6's F bonded to W", "eV": {"r²SCAN": -4.17, "HSE06": -4.25, "PBEsol": -4.17}, "initial-state_part_in_r²SCAN_eV": -2.89, "final-state_part_in_r²SCAN_eV": -1.28}], "in_r²SCAN": {"bader_charge_without_and_with_the_hole_e": [-0.7, -0.01], "species'_gain_of_bader_electrons_with_the_hole": 0.19, "range_of_the_like_atoms'_initial-state_shifts_from_this_one_eV": [-0.14, 0.3], "correction_for_the_hole's_images_already_included_eV": 4.13}}, {"line": "F 1s", "atom": "F4", "which_is": "F in F5W, bonded to W", "atoms_like_it_with_itself": 1, "bond_lengths_ang": {"W": [1.88]}, "hydrogen_bonds": ["accepted from N, 2.06 Å from the H"], "height_over_the_clean_face's_outermost_heavy_atom_ang": 0.6, "binding_energy_eV": {"r²SCAN": 689.73, "HSE06": 689.72, "PBEsol": 689.63}, "shifts": [{"from": "free WF6's F bonded to W", "eV": {"r²SCAN": -3.66, "HSE06": -3.74, "PBEsol": -3.71}, "initial-state_part_in_r²SCAN_eV": -2.23, "final-state_part_in_r²SCAN_eV": -1.43}], "in_r²SCAN": {"bader_charge_without_and_with_the_hole_e": [-0.65, 0.01], "species'_gain_of_bader_electrons_with_the_hole": 0.28, "correction_for_the_hole's_images_already_included_eV": 4.13}}, {"line": "Al 2p3/2", "atom": "Al5", "which_is": "surface Al bonded to 3 N, and to F of the species", "atoms_like_it_with_itself": 1, "bond_lengths_ang": {"N": [1.87, 1.87, 1.88], "species F": [1.68]}, "height_over_the_clean_face's_outermost_heavy_atom_ang": -1.8, "binding_energy_eV": {"r²SCAN": 77.77, "HSE06": 77.72, "PBEsol": 77.52}, "shifts": [{"from": "the substrate's own line", "eV": {"r²SCAN": 0.33, "HSE06": 0.36, "PBEsol": 0.31}, "initial-state_part_in_r²SCAN_eV": -0.11, "final-state_part_in_r²SCAN_eV": 0.44}], "in_r²SCAN": {"bader_charge_without_and_with_the_hole_e": [2.43, 2.8], "correction_for_the_hole's_images_already_included_eV": 3.73}}, {"line": "N 1s", "atom": "N6", "which_is": "surface N bonded to 2 H and Al, and to W of the species", "atoms_like_it_with_itself": 1, "bond_lengths_ang": {"H": [1.02, 1.04], "Al": [1.92], "species W": [2.26]}, "hydrogen_bonds": ["donated to N, 2.04 Å from the H"], "height_over_the_clean_face's_outermost_heavy_atom_ang": 0.2, "binding_energy_eV": {"r²SCAN": 402.59, "HSE06": 402.67, "PBEsol": 402.53}, "shifts": [{"from": "the substrate's own line", "eV": {"r²SCAN": 1.72, "HSE06": 1.73, "PBEsol": 1.59}, "initial-state_part_in_r²SCAN_eV": 1.0, "final-state_part_in_r²SCAN_eV": 0.72}], "in_r²SCAN": {"bader_charge_without_and_with_the_hole_e": [-1.52, -1.42], "correction_for_the_hole's_images_already_included_eV": 4.05}}, {"line": "N 1s", "atom": "N7", "which_is": "surface N bonded to 2 H, and to W of the species", "atoms_like_it_with_itself": 1, "bond_lengths_ang": {"H": [1.01, 1.01], "species W": [1.95]}, "height_over_the_clean_face's_outermost_heavy_atom_ang": 2.7, "doubt": "Its energy was slow to settle, probably as electrons drifted into a level that the hole pulls down. So every functional's value may include some or all of that transfer, and a measured line may be split, or lie higher. ", "binding_energy_eV": {"r²SCAN": 402.89, "HSE06": 403.02, "PBEsol": 402.85}, "shifts": [{"from": "the substrate's own line", "eV": {"r²SCAN": 2.02, "HSE06": 2.08, "PBEsol": 1.91}, "initial-state_part_in_r²SCAN_eV": 1.31, "final-state_part_in_r²SCAN_eV": 0.71}], "in_r²SCAN": {"bader_charge_without_and_with_the_hole_e": [-1.21, -1.24], "correction_for_the_hole's_images_already_included_eV": 4.37}}], "agreement_of_the_functionals": {"shifts_whose_sign_they_agree_on": 7, "shifts_whose_sign_they_disagree_on": 0, "their_mean_span": "0.12 eV, or 4% of the shifts' mean size"}, "clean_face's_top_atoms'_binding_energies_in_r²SCAN_eV": ["N bonded to 2 H and Al, 0.0 Å deep: 401.86", "Al bonded to 4 N, 1.7 Å deep: 77.46", "N bonded to H and 3 Al, 1.8 Å deep: 401.85", "N bonded to 4 Al, 2.7 Å deep: 400.91", "Al bonded to 4 N, 2.7 Å deep: 77.59"], "structure": {"about": "In Å, with z along the outward normal. The atoms with lines are numbered, and the rest of the species and the slab's nearest atoms follow.", "cell_ang": [[10.556, 0.0, 0.0], [-4.685, 8.773, 0.0], [0.0, 0.0, 27.0]], "atoms": ["W1 0.00 0.00 0.00", "F2 -3.05 -0.20 -2.03", "F3 1.58 0.11 -1.16", "F4 -0.58 -1.24 -1.29", "Al5 -3.31 0.23 -3.63", "N6 -0.43 1.45 -1.67", "N7 1.41 -1.01 0.89", "F -0.88 -1.14 1.22", "F -1.64 0.84 0.41", "F 0.69 1.57 0.76", "H 1.23 -1.51 1.75", "H 2.38 -0.85 0.68", "H -1.29 1.86 -1.30", "H 0.32 2.14 -1.48", "N -4.39 -1.01 -4.52", "N -4.18 1.88 -3.70", "N -1.65 0.45 -4.50", "Al -0.57 1.67 -3.57", "H 0.79 -0.76 -2.74", "H -4.75 -1.35 -1.48", "H 2.44 2.09 -1.24", "H -1.99 -2.17 -2.71", "H -4.41 2.29 -2.77", "H 3.47 0.70 -2.70", "H 1.56 -2.89 -1.11", "H -1.69 3.72 -2.76", "N 0.90 -1.04 -3.72", "N 2.19 2.91 -1.76", "N -1.45 3.35 -3.69", "N -1.85 -2.50 -3.68", "N -5.62 -1.71 -1.85", "Al -3.51 -2.66 -4.54", "Al -0.78 -1.22 -4.52", "Al -1.93 0.97 -6.30"]}, "run_times": ["the ground state of a slab in VASP, in PBEsol and then r²SCAN and then HSE06, with its answer to a field (151 atoms): 1,024 s on 16 vCPUs (AMD EPYC).", "a core hole of a slab in VASP, in PBEsol and then r²SCAN and then HSE06, 7 runs (151 atoms): 544 to 1,439 s each on 16 vCPUs (AMD EPYC, Intel Xeon).", "a core hole of a slab in VASP, in r²SCAN and then HSE06 (151 atoms): 968 s on 16 vCPUs (Intel Xeon)."]}